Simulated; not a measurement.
{"kind": "a ferroelectric domain wall's energy and its barrier to moving", "material": "ZrO₂", "phase": "the polar orthorhombic phase (Pca2₁), with its long axis a, its polar and spacer layers of oxygen stacked along b, and its polar axis c. Its non-polar parent is taken as the cubic fluorite", "condition": "on its own relaxed lattice", "wall": "180° wall on (010), with the tetragonal pattern kept and the polar layers in register", "domains": "B is A under the operation (−a,b,−c) about a cation's site of the cubic fluorite. The tetragonal pattern is the oxygen columns' alternating shift along a.", "route": "As the wall moves, each oxygen stays within its own tetrahedron of cations.", "method": "Plane-wave PAW DFT at 0 K, with no applied field and no zero-point energy, in our DFT code, whose builds are named with the runs below. The main method is r²SCAN+rVV10, on whose forces the structures were relaxed. The periodic cell has 132 sites and two walls, and is 56 Å long. Its first two vectors are the single domain's, and its third was free. The two domains were joined at a plane and relaxed, from 1 start. The learned potential PET-MAD then relaxed 15 shaken or shifted copies of one wall, and DFT tried 1 of the other forms that it found. The step is a climbing elastic band of 7 images, on which one wall moves by 5.06 Å to its next like place, everywhere at once. PET-MAD relaxed 6 starting paths, and DFT 2 of them, with steps that the potential proposed. For those starts and steps, a rough term for long-range electric fields was added to the potential. All that was done again in r²SCAN and PBEsol, each from its own relaxed crystal. The values in LDA and HSE06 are single points on the main method's structures, stretched to each one's own lattice, which tend to agree better than separate relaxations would. At this wall the LDA can favour the form halfway through a step, where it usually has no point. So its barriers, which count from a band's ends, can lie far under its highest climbs, as they did by 21 to 69% in three alloys that are rich in Zr. Our DFT code's energies are on a 4×4×1 k-mesh through Γ, where the relaxations had it shifted, at a cutoff of 540 eV (510 in HSE06). Its search for lower electronic states was on for each of those points, which were closed shells, without spin. A real wall moves far more easily, by small nuclei and with the help of heat.", "numerical_checks": "In a few early wurtzites and PbTiO₃, VASP's wall energies and barriers on the same structures lay within 3% of these. In 19 walls a search three times as wide changed no energy by over 0.1%, and lowered no barrier by over 3.4 mJ/m² (7%). In short cells of 17 wurtzites and PbTiO₃ the RPA's wall energies lay 3 to 14% over r²SCAN's, and its barriers within 9%. In AgI, CuI and CuBr its energies were 25 to 290% higher, and its barriers up to 41%. In nine fluorites its energies lay within 3%, but for the Pbca wall's, which were about 10 mJ/m² (35 to 71%) lower, and its barriers were up to 54% higher. In longer cells GaN's values moved by under 1%, and the energy and barrier of PbTiO₃'s 90° wall by 1.5 and 11%.", "series": ["Domain walls in ZrO₂, on its own relaxed lattice, changing the wall", "The 180° wall on (010), with the tetragonal pattern kept and the polar layers in register, moving so that each oxygen stays within its own tetrahedron of cations, in bulk ZrO₂ that is strained across its polar axis, changing the biaxial strain", "The 180° wall on (010), with the tetragonal pattern kept and the polar layers in register, moving so that each oxygen stays within its own tetrahedron of cations, in bulk ZrO₂ that is strained across its polar axis, changing the strain along a", "The 180° wall on (010), with the tetragonal pattern kept and the polar layers in register, moving so that each oxygen stays within its own tetrahedron of cations, in bulk ZrO₂ that is strained across its polar axis, changing the strain along b", "The 180° wall on (010), with the tetragonal pattern kept and the polar layers in register, moving so that each oxygen stays within its own tetrahedron of cations, in crystals of the fluorite family on their own lattices, changing the crystal"], "lab_check": "No measured wall energy, barrier or binding energy was found for HfO₂ or ZrO₂, so these values are unchecked. Of the first twelve 180° walls calculated in Hf₀.₅Zr₀.₅O₂, the main method's lowest is the one that is locally Pbca, which is the one that has been imaged (PMC8814215). That is a weak test, since earlier calculations agree. A preprint's line scans find more La at two of HfO₂'s walls than in the domains (arXiv:2603.15041), and our mark, set beforehand, was that La paired with a vacancy binds by over 0.05 eV at more than half of the walls. It does so at four of the six that were calculated, one of them by only 0.07 eV, and the other two give no binding, since the vacancy hops. That too is weak, as it tests only a sign, and our rule for telling a hop was settled after those runs.", "doubts": ["In r²SCAN: The cell's two walls aren't alike, so the energy rests on their mean, while the step is one's."], "wall_energy_mJ_per_m2": {"r²SCAN+rVV10": 309.4, "r²SCAN": 296.0, "PBEsol": 297.8, "LDA": 308.1, "HSE06": 289.5}, "barrier_to_one_step_mJ_per_m2": {"r²SCAN+rVV10": 28.8, "r²SCAN": 18.9, "PBEsol": 30.1, "LDA": 53.9, "HSE06": 12.1}, "agreement": "The methods agree on the sign of the wall's energy, and span 6% of the largest value. The methods agree on the sign of the barrier, and span 78% of the largest value.", "frame": "The wall lies in the xy plane, with the domain A above it and B below, and a step moves it upwards, so that B grows. From the non-polar parent, A's cations are shifted against its anions towards +x, and B's towards −x, and at a 90° wall both towards +z as well. A row is a line of atoms along x.", "in_r²SCAN+rVV10": {"single_domain": {"lattice_Å": {"a": 5.271, "b": 5.06, "c": 5.083}, "change_of_polarisation_as_the_wall_passes_by_Berry_phases_µC_per_cm2": 107.4}, "expansion_across_the_wall_pm": 8, "offset_of_A's_cation_lattice_from_B's_along_x_and_y_pm": [-5, 0], "rows_across_the_wall": {"columns": "element, height above the wall (Å), shift along x (Å) from the middle of its four cations in the cubic parent", "rows": ["O -7.5 0.012", "O -7.5 0.012", "O -5.0 0.444", "O -5.0 0.494", "O -2.4 0.070", "O -2.4 -0.011", "O 0.1 -0.003", "O 0.1 -0.002", "O 2.6 -0.069", "O 2.6 0.010", "O 5.1 -0.444", "O 5.1 -0.494", "O 7.7 -0.012", "O 7.7 -0.012"]}, "bonds_and_charges": {"about": "An ion's neighbours are the counter-ions within 1.27 times the mean of its three shortest bonds.", "in_a_domain": {"O": {"least_and_most_Bader_charge": [-1.35, -1.34]}, "Zr": {"ions_by_number_of_neighbours": {"7": 4}, "shortest_mean_longest_bond_Å": [2.035, 2.16, 2.253], "least_and_most_Bader_charge": [2.69, 2.69]}}, "within_2.9_Å_of_the_wall": {"O": {"least_and_most_Bader_charge": [-1.36, -1.34]}, "Zr": {"ions_by_number_of_neighbours": {"8": 4}, "shortest_mean_longest_bond_Å": [2.061, 2.24, 2.453], "least_and_most_Bader_charge": [2.69, 2.69]}}, "the_same_at_the_top_of_the_step": {"Zr": {"ions_by_number_of_neighbours": {"7": 4}, "shortest_mean_longest_bond_Å": [2.033, 2.183, 2.425], "least_and_most_Bader_charge": [2.69, 2.7]}, "O": {"least_and_most_Bader_charge": [-1.36, -1.33]}}}, "step": {"wall's_area_in_the_cell_Å2": 26.8, "images'_energies_meV": [0, 14, 37, 48, 40, 48, 34, 14, 0], "share_of_the_step's_dipole_by_formal_charges": [0.0, 0.11, 0.21, 0.32, 0.51, 0.68, 0.8, 0.88, 1.0], "furthest_move": "O, by 0.63 Å", "order": "The cell's 4 moving rows go one after another.", "field_that_would_tilt_every_image_below_the_start_to_first_order_MV_per_cm": 1.9}}, "in_r²SCAN": {"lattice_Å": {"a": 5.286, "b": 5.072, "c": 5.097}, "change_of_polarisation_as_the_wall_passes_by_Berry_phases_µC_per_cm2": 103.1}, "in_PBEsol": {"lattice_Å": {"a": 5.256, "b": 5.05, "c": 5.07}, "change_of_polarisation_as_the_wall_passes_by_Berry_phases_µC_per_cm2": 108.8}, "band_edges": {"about": "On the k-mesh, with the potentials lined up in the middles of the domains.", "r²SCAN+rVV10": {"gap_of_a_single_domain_eV": 4.406, "gap_of_the_cell_with_walls_eV": 4.41, "shifts_of_its_valence_and_conduction_edges_eV": [0.02, 0.03]}, "HSE06": {"gap_of_a_single_domain_eV": 5.531, "gap_of_the_cell_with_walls_eV": 5.534, "shifts_of_its_valence_and_conduction_edges_eV": [0.03, 0.03]}}, "structure_in_r²SCAN+rVV10": {"about": "The atoms within 5.5 Å of the plane where the domains were joined, in Å.", "cell": [[5.083, 0.0, 0.0], [0.0, 5.271, 0.0], [0.0, -0.001, 55.834]], "atoms": ["O 1.309 1.207 -5.261", "O 3.850 1.429 -5.261", "O 1.310 3.835 -4.908", "O 3.851 4.072 -4.908", "Zr 0.020 2.491 -3.897", "Zr 2.562 0.145 -3.897", "O 1.765 1.873 -2.837", "O 4.307 0.763 -2.837", "O 1.815 4.523 -2.249", "O 4.356 3.384 -2.249", "Zr 0.080 -0.110 -1.215", "Zr 2.621 2.745 -1.215", "O 1.374 1.111 -0.074", "O 3.915 1.525 -0.074", "O 1.293 3.708 0.072", "O 3.834 4.199 0.072", "Zr -0.013 2.619 1.265", "Zr 2.528 0.017 1.265", "O 1.268 1.601 2.543", "O 3.809 1.035 2.543", "O 1.269 4.270 2.541", "O 3.810 3.636 2.541", "Zr 0.013 0.018 3.819", "Zr 2.555 2.618 3.819", "O 1.168 1.111 5.157", "O 3.710 1.524 5.157", "O 1.248 3.708 5.010", "O 3.789 4.199 5.010"]}, "run_times": ["r²SCAN+rVV10 relaxation of the unit cell in our DFT code, with starts or steps proposed by the learned potential PET-MAD, and its Berry phases (12 atoms): 42 s on 8 vCPUs (AMD EPYC).", "r²SCAN+rVV10 relaxations and elastic bands of a clean wall in our DFT code, with starts or steps proposed by the learned potential PET-MAD and a rough term for long-range fields, 2 runs (60 to 132 atoms): 88 to 6,094 s each on 16 vCPUs (AMD EPYC, Intel Xeon).", "r²SCAN+rVV10 single points in our DFT code, with a search for lower electronic states (132 atoms): 1,070 s on 16 vCPUs (AMD EPYC).", "LDA relaxation of the unit cell in our DFT code, with starts or steps proposed by the learned potential PET-MAD, and its Berry phases (12 atoms): 42 s on 8 vCPUs (AMD EPYC).", "LDA single points in our DFT code, with a search for lower electronic states (132 atoms): 186 s on 16 vCPUs (AMD EPYC).", "HSE06 relaxation of the unit cell in our DFT code, with starts or steps proposed by the learned potential PET-MAD (12 atoms): 51 s on 8 vCPUs (AMD EPYC).", "HSE06 single points in our DFT code, with a search for lower electronic states (132 atoms): 100 s on one H200.", "r²SCAN relaxation of the unit cell in our DFT code, with starts or steps proposed by the learned potential PET-MAD, and its Berry phases (12 atoms): 49 s on 8 vCPUs (AMD EPYC).", "r²SCAN relaxations and elastic bands of a clean wall in our DFT code, with starts or steps proposed by the learned potential PET-MAD and a rough term for long-range fields (132 atoms): 3,237 s on 16 vCPUs (AMD EPYC).", "r²SCAN single points in our DFT code, with a search for lower electronic states (132 atoms): 845 s on 16 vCPUs (AMD EPYC).", "PBEsol relaxation of the unit cell in our DFT code, with starts or steps proposed by the learned potential PET-MAD, and its Berry phases (12 atoms): 51 s on 8 vCPUs (AMD EPYC).", "PBEsol relaxations and elastic bands of a clean wall in our DFT code, with starts or steps proposed by the learned potential PET-MAD and a rough term for long-range fields (132 atoms): 4,566 s on 16 vCPUs (AMD EPYC).", "PBEsol single points in our DFT code, with a search for lower electronic states (132 atoms): 286 s on 16 vCPUs (AMD EPYC)."]}